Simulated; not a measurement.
{"material": "amorphous SiO₂/largely crystalline HfO₂ with an oxide layer of 50% Mg and 50% U", "family": "dipole layers between amorphous silica and largely crystalline hafnia", "design": {"dopant": "U", "codopant": "Mg", "share": 50}, "added_cations_1e14_per_cm2": {"Mg": 3.63, "U": 3.63}, "method": "Learned potentials made this structure. NEP89 quenched the two films, and PET-MAD relaxed them, and then, with every mass set to 25 u, melted the middle of the stack at 5000 K, held it at 3200 K for 4.5 ps, cooled it to 1400 K in 9 ps and then to 100 K, and relaxed it. r²SCAN at 500 eV (PAW, Γ point, dipole correction) then relaxed it for up to 12 steps, towards 0.12 eV/Å. Atoms tagged 0 stayed where the potentials put them, and those tagged 2 moved as one body. The undoped stacks' and crystalline oxides' values were calculated beforehand in the DFT code, with the same PAW files. A threshold shift is the vacuum step of a blank, which is the same stack with a layer of HfO₂, less this stack's.", "check_against_measurements": "This method missed its check: for six elements, differences between mean shifts were 0.32 V off, where 0.25 was allowed and predicting no change gives 0.44. That supports a large change's direction, and not its size. The other quantities are unchecked. No measured shift was compared for U.", "limits": "There is no silicon channel, gate metal or fixed charge, and the layer was put at the interface by hand. The potentials have no explicit long-range electrostatics. PET-MAD's energies favour large dipoles more than r²SCAN's do, so it probably exaggerates differences between layers. The slab's free faces can set its gap. The melt's height is fixed by an assumed volume for each oxide, which the added thickness mostly repeats.", "note": "This is one small glass. Its step scatters from glass to glass by 0.6 to 1.2 V, depending on the layer, so only the mean of many is a prediction. A state's shares are as the DFT code divides it among the atoms, and another division would give other shares.", "zero_of_the_shifts": "The blank only adds HfO₂ to HfO₂, which should shift nothing, yet its vacuum step lies 0.26 ± 0.05 V from that of the stack with no layer, for an unknown cause. So the zero of these shifts is unsure by about that much, and those from the blank were mostly more negative than the measured ones.", "threshold_shift_of_all_cells_V": {"mean": -0.366, "standard_error": 0.068, "cells": 126, "mean_from_the_stack_with_no_layer": -0.092}, "r2SCAN": {"vacuum_step_hafnia_less_silica_eV": -0.92, "slab_gap_eV": 1.526, "highest_filled_state_shares": {"O": 0.95, "Si": 0.01, "Hf": 0.02, "U": 0.02, "Mg": 0.0}, "lowest_empty_state_shares": {"O": 0.12, "Si": 0.0, "Hf": 0.0, "U": 0.88, "Mg": 0.0}, "threshold_shift_V": -0.857, "largest_force_left_eV_per_angstrom": 0.101, "dopants": {"Mg": {"effective_coordination_number": 3.78, "oxygen_bond_angstrom": 1.985, "share_of_its_oxygens_on_Si": 0.46, "share_of_its_oxygens_on_Hf": 0.69}, "U": {"effective_coordination_number": 4.4, "oxygen_bond_angstrom": 2.019, "share_of_its_oxygens_on_Si": 0.06, "share_of_its_oxygens_on_Hf": 0.76}}, "Si_O_Si_bridges": 40, "oxygens_on_one_Si": 16, "O_O_bonds": 0}, "structure_from_the_learned_potentials": {"cell_angstrom": [10.5, 10.5, 30.0], "elements": "O O Si O Si Si Si O O O O Si O O O O O O O Si O Si O Si O Si Si O O Si O Si O O O O O Si O O Si O Si Si O O Si O O O O Si Si O O O Si O Si O O O O O O O O Si O Si Si O O O O O Hf O O Hf Hf Hf O O Hf O O O O O Hf O O Hf Hf Hf Hf O O O O O Hf O Hf O O O Hf O O O O O O O Hf Hf Hf Hf Hf O Hf Hf O O O O O O Hf O O Hf O O O Hf O O Hf O O O O O O O U O O O Mg Mg O O U O Mg O O O O Mg U O O U", "tags": "101011100100100101101010100100100100001110111010000001001110011101100010112121111111211222211212121111211221211222221111112121111111211112211111111111111111111111111111", "positions_angstrom": [[3.195, 1.575, 10.298], [4.858, 1.587, 7.84], [5.117, 7.031, 9.714], [4.294, 5.002, 6.918], [9.484, 7.306, 16.332], [1.142, 8.989, 12.32], [1.998, 6.845, 16.861], [9.667, 4.363, 6.322], [8.791, 8.791, 8.466], [8.581, 0.769, 12.673], [9.619, 6.216, 7.986], [8.195, 3.984, 6.943], [4.68, 6.346, 11.037], [8.882, 0.385, 5.371], [7.023, 5.058, 6.587], [6.636, 9.08, 12.586], [2.601, 3.229, 6.106], [4.37, 10.015, 11.493], [0.009, 3.517, 9.732], [2.325, 1.642, 6.207], [10.435, 5.856, 12.563], [7.65, 1.052, 6.217], [1.803, 7.546, 11.989], [9.894, 7.629, 8.722], [6.704, 0.408, 10.755], [5.708, 5.776, 7.175], [1.197, 8.036, 6.446], [7.776, 10.285, 15.209], [0.794, 8.129, 8.044], [0.125, 5.529, 6.892], [5.946, 8.428, 10.061], [8.999, 10.402, 8.471], [2.305, 1.253, 7.81], [1.865, 9.426, 13.715], [0.942, 1.291, 5.464], [7.701, 0.554, 7.769], [5.988, 5.991, 8.762], [3.509, 1.893, 8.717], [8.233, 2.625, 10.943], [8.075, 6.851, 13.07], [1.879, 0.503, 14.078], [0.524, 9.231, 5.594], [5.918, 9.55, 11.227], [3.046, 0.404, 11.464], [8.582, 5.115, 10.889], [8.339, 3.732, 8.54], [0.89, 6.389, 11.294], [3.242, 3.494, 8.726], [4.696, 9.592, 7.283], [5.389, 7.23, 6.513], [7.774, 2.646, 6.164], [4.857, 0.524, 6.582], [4.173, 8.086, 7.191], [9.072, 5.862, 15.744], [3.883, 7.493, 8.684], [3.593, 0.827, 5.598], [8.987, 3.764, 10.008], [1.832, 2.406, 17.897], [8.824, 5.528, 12.437], [1.544, 5.079, 7.552], [6.196, 0.616, 5.683], [2.617, 9.974, 18.056], [0.508, 2.955, 12.415], [10.412, 7.157, 10.224], [0.556, 6.672, 5.825], [9.192, 0.378, 10.001], [1.915, 5.16, 11.218], [10.387, 0.167, 5.951], [2.803, 8.039, 6.33], [2.924, 4.26, 7.321], [8.168, 1.026, 11.097], [10.269, 0.291, 7.561], [5.085, 2.753, 21.366], [8.539, 1.03, 21.81], [6.139, 4.503, 22.805], [6.34, 4.817, 16.214], [1.864, 6.25, 23.782], [5.128, 9.79, 21.396], [0.438, 4.889, 18.035], [1.554, 5.831, 20.05], [6.724, 6.297, 17.933], [8.378, 9.138, 13.516], [8.397, 4.311, 13.459], [8.518, 7.873, 21.839], [9.549, 1.001, 23.56], [6.913, 7.545, 15.989], [10.066, 6.253, 20.028], [6.137, 1.003, 22.812], [8.335, 2.751, 23.907], [3.194, 8.001, 23.744], [7.027, 6.256, 22.187], [1.711, 10.032, 11.177], [0.315, 0.881, 14.334], [1.864, 9.747, 23.786], [4.162, 8.031, 21.891], [7.027, 2.752, 22.188], [1.7, 2.586, 19.961], [8.333, 6.245, 23.902], [5.824, 4.344, 18.827], [4.775, 6.382, 17.474], [0.32, 3.818, 14.858], [3.48, 8.389, 19.962], [9.551, 4.501, 23.547], [6.686, 1.99, 16.234], [9.624, 2.527, 13.644], [3.19, 0.999, 23.733], [0.112, 2.743, 22.844], [3.054, 7.919, 16.3], [7.027, 9.753, 22.19], [8.49, 4.581, 21.826], [2.506, 6.335, 21.814], [8.332, 9.747, 23.913], [0.112, 6.249, 22.846], [0.111, 9.747, 22.855], [6.136, 8.003, 22.814], [0.824, 4.496, 24.62], [4.102, 4.472, 21.843], [4.141, 1.023, 21.931], [7.139, 6.015, 14.771], [9.028, 4.474, 19.824], [4.132, 4.986, 15.614], [2.301, 6.82, 18.473], [9.549, 8.001, 23.556], [9.002, 7.953, 19.805], [3.192, 4.503, 23.732], [6.19, 8.302, 18.479], [7.735, 2.775, 20.214], [2.6, 9.721, 21.933], [7.932, 9.693, 20.244], [5.031, 6.25, 21.374], [4.109, 8.253, 17.995], [3.058, 1.05, 20.156], [0.824, 1.001, 24.629], [8.824, 1.019, 19.711], [9.643, 2.657, 18.593], [0.44, 4.049, 20.517], [0.31, 8.679, 19.893], [1.863, 2.748, 23.78], [0.823, 7.996, 24.627], [7.493, 6.258, 19.977], [1.887, 9.826, 19.974], [2.964, 4.357, 20.036], [0.424, 0.926, 20.088], [2.595, 2.725, 21.945], [2.616, 0.808, 15.472], [0.515, 7.398, 16.744], [9.418, 8.509, 15.227], [2.734, 1.207, 12.856], [7.108, 9.782, 17.15], [8.187, 4.619, 17.939], [5.255, 6.03, 14.174], [3.191, 4.627, 13.864], [9.733, 0.1, 15.866], [1.561, 3.322, 10.697], [2.267, 5.404, 16.214], [8.642, 7.528, 17.771], [6.417, 3.054, 17.659], [7.105, 0.907, 18.461], [3.984, 5.898, 12.656], [4.756, 1.799, 18.523], [5.053, 9.983, 16.925], [4.258, 3.107, 16.398], [9.079, 10.182, 17.682], [1.371, 4.509, 13.36], [3.487, 1.258, 17.24], [10.048, 8.974, 12.446], [9.3, 2.206, 15.892], [10.232, 3.665, 16.823]]}, "structure_after_r2SCAN": {"cell_angstrom": [10.5, 10.5, 30.0], "elements": "O O Si O Si Si Si O O O O Si O O O O O O O Si O Si O Si O Si Si O O Si O Si O O O O O Si O O Si O Si Si O O Si O O O O Si Si O O O Si O Si O O O O O O O O Si O Si Si O O O O O Hf O O Hf Hf Hf O O Hf O O O O O Hf O O Hf Hf Hf Hf O O O O O Hf O Hf O O O Hf O O O O O O O Hf Hf Hf Hf Hf O Hf Hf O O O O O O Hf O O Hf O O O Hf O O Hf O O O O O O O U O O O Mg Mg O O U O Mg O O O O Mg U O O U", "tags": "101011100100100101101010100100100100001110111010000001001110011101100010112121111111211222211212121111211221211222221111112121111111211112211111111111111111111111111111", "positions_angstrom": [[3.171, 1.596, 10.282], [4.858, 1.587, 7.84], [5.152, 7.079, 9.689], [4.294, 5.002, 6.918], [9.39, 7.376, 16.196], [1.11, 9.021, 12.29], [1.905, 6.95, 16.652], [9.667, 4.363, 6.322], [8.791, 8.791, 8.466], [8.547, 0.794, 12.62], [9.619, 6.216, 7.986], [8.195, 3.984, 6.943], [4.757, 6.436, 11.041], [8.882, 0.385, 5.371], [7.023, 5.058, 6.587], [6.614, 9.14, 12.483], [2.601, 3.229, 6.106], [4.363, 10.052, 11.416], [0.036, 3.855, 9.758], [2.325, 1.642, 6.207], [10.408, 5.809, 12.476], [7.65, 1.052, 6.217], [1.76, 7.562, 12.026], [9.894, 7.629, 8.722], [6.688, 0.507, 10.687], [5.708, 5.776, 7.175], [1.197, 8.036, 6.446], [7.686, 10.327, 15.119], [0.794, 8.129, 8.044], [0.125, 5.529, 6.892], [5.964, 8.506, 9.955], [8.999, 10.402, 8.471], [2.305, 1.253, 7.81], [1.777, 9.497, 13.694], [0.942, 1.291, 5.464], [7.701, 0.554, 7.769], [5.988, 5.991, 8.762], [3.509, 1.893, 8.717], [8.354, 2.688, 10.963], [8.066, 6.934, 12.967], [1.829, 0.577, 14.033], [0.524, 9.231, 5.594], [5.908, 9.621, 11.128], [3.025, 0.413, 11.429], [8.453, 5.218, 10.817], [8.339, 3.732, 8.54], [0.91, 6.392, 11.282], [3.242, 3.494, 8.726], [4.696, 9.592, 7.283], [5.389, 7.23, 6.513], [7.774, 2.646, 6.164], [4.857, 0.524, 6.582], [4.173, 8.086, 7.191], [9.0, 5.925, 15.602], [3.883, 7.493, 8.684], [3.593, 0.827, 5.598], [8.989, 3.892, 9.992], [1.696, 2.474, 17.739], [8.783, 5.596, 12.353], [1.544, 5.079, 7.552], [6.196, 0.616, 5.683], [2.48, 10.052, 17.89], [0.506, 2.96, 12.317], [10.438, 7.149, 10.207], [0.556, 6.672, 5.825], [9.196, 0.413, 9.985], [2.021, 5.207, 11.285], [10.387, 0.167, 5.951], [2.803, 8.039, 6.33], [2.924, 4.26, 7.321], [8.161, 1.084, 11.047], [10.269, 0.291, 7.561], [4.997, 2.836, 21.18], [8.441, 1.1, 21.63], [6.045, 4.583, 22.62], [6.283, 4.826, 16.026], [1.77, 6.329, 23.597], [5.045, 9.87, 21.195], [0.36, 4.954, 17.86], [1.474, 5.917, 19.858], [6.638, 6.335, 17.765], [8.344, 9.182, 13.407], [8.327, 4.379, 13.356], [8.427, 7.946, 21.652], [9.456, 1.08, 23.374], [6.854, 7.608, 15.792], [9.982, 6.332, 19.821], [6.044, 1.082, 22.627], [8.242, 2.83, 23.721], [3.1, 8.081, 23.558], [6.933, 6.335, 22.002], [1.709, 10.02, 11.128], [0.268, 0.984, 14.286], [1.771, 9.826, 23.6], [4.075, 8.11, 21.714], [6.934, 2.831, 22.002], [1.581, 2.68, 19.827], [8.24, 6.325, 23.717], [5.757, 4.447, 18.622], [4.698, 6.453, 17.232], [0.246, 3.828, 14.736], [3.37, 8.454, 19.784], [9.457, 4.581, 23.362], [6.412, 1.91, 16.11], [9.556, 2.577, 13.485], [3.096, 1.078, 23.548], [0.019, 2.822, 22.658], [2.932, 8.07, 16.132], [6.934, 9.832, 22.005], [8.389, 4.662, 21.649], [2.417, 6.413, 21.625], [8.239, 9.826, 23.728], [0.018, 6.328, 22.661], [0.018, 9.826, 22.67], [6.043, 8.082, 22.629], [0.731, 4.576, 24.434], [4.015, 4.556, 21.662], [4.058, 1.103, 21.743], [7.029, 6.069, 14.598], [8.941, 4.563, 19.667], [4.07, 5.017, 15.472], [2.259, 6.849, 18.254], [9.456, 8.081, 23.37], [8.923, 8.025, 19.634], [3.098, 4.582, 23.546], [6.09, 8.354, 18.288], [7.656, 2.85, 20.031], [2.527, 9.832, 21.748], [7.841, 9.763, 20.061], [4.944, 6.329, 21.185], [3.999, 8.309, 17.818], [2.97, 1.148, 19.897], [0.73, 1.081, 24.444], [8.753, 1.084, 19.554], [9.566, 2.722, 18.417], [0.342, 4.155, 20.365], [0.232, 8.74, 19.743], [1.77, 2.828, 23.595], [0.729, 8.075, 24.442], [7.404, 6.326, 19.796], [1.788, 9.903, 19.818], [2.86, 4.428, 19.848], [0.329, 0.998, 19.946], [2.512, 2.786, 21.757], [2.615, 0.936, 15.381], [0.406, 7.464, 16.656], [9.369, 8.595, 15.108], [2.703, 1.229, 12.8], [6.99, 9.87, 17.014], [8.13, 4.685, 17.761], [5.149, 6.076, 14.032], [3.24, 4.434, 13.757], [9.648, 0.2, 15.765], [1.584, 3.384, 10.65], [2.172, 5.561, 15.894], [8.525, 7.606, 17.612], [6.324, 3.083, 17.496], [7.028, 0.974, 18.321], [3.885, 5.767, 12.486], [4.76, 1.844, 18.436], [4.939, 10.057, 16.829], [4.153, 3.205, 16.433], [8.991, 10.265, 17.567], [1.392, 4.472, 13.325], [3.384, 1.345, 17.223], [10.013, 9.015, 12.344], [9.075, 2.328, 15.718], [10.089, 3.755, 16.66]]}, "run_times": ["melt and quench of 2 cells with the learned potential PET-MAD, 64 runs (168 atoms): 2,465 to 4,937 s each on 4 vCPUs (AMD EPYC, Intel Xeon).", "r²SCAN relaxation, 128 runs (168 atoms): 427 to 2,432 s each on 16 vCPUs (AMD EPYC, Intel Xeon).", "HSE06 single point, 4 runs (168 atoms): 837 to 1,033 s each on 16 vCPUs (AMD EPYC)."]}